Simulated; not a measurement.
{"material": "amorphous Al₆₆Si₂₀Zr₁₄ oxide", "family": "silicate glasses and oxynitrides", "design": {"base": "Al", "second": "Zr", "second_percent": 14, "third": "Si", "third_percent": 20, "fourth": null, "fourth_percent": 0, "nitrogen": 0}, "nominal_atomic_percent": {"Al": 24.72, "O": 62.55, "Si": 7.49, "Zr": 5.24}, "method": "One cell of this glass, which learned potentials quenched from the melt and DFT then relaxed. One cell's values scatter about the glass's. Springs kept the hot anions from pairing. So fast a quench leaves more disorder than a real glass has, and the composition may really crystallise or unmix. VASP then calculated the cells in r²SCAN+rVV10 at one k-point, without spin. A cell counts as relaxed if no force is over 0.15 eV/Å. A learned potential proposes how the ions follow a strain or a field, and directions in which it slides are pinned. That can leave one cell's modulus a fifth too high. The moduli are Voigt's averages, an upper bound. Neighbours are counted within 1.32 times the cation's usual distance to its three nearest anions, and their means are over the cations. The mean bond length averages each kind of bond's median. The formation energy is from the elements' crystals and molecules, whose runs had their own cutoff and k-meshes, with no correction. The electrons' responses are plain r²SCAN's. The spectrum is of independent electrons on a finer mesh, with the empty bands raised by HSE06's shift. Tauc's line is fitted where α is 30,000 to 200,000 per cm, and no gap is given where it ends well below the cells' lowest transitions. The index is at 633 nm, from ε∞ in a finite field, with that spectrum's dispersion.", "check_against_measurements": {"summary": "Against measurements on dense films and bulk glasses of oxides and oxynitrides, this method's mean error, and its root-mean-square error in a change, were: density 1% low and 5% (45 cases); Young's modulus 18% low and 21% (29 cases); index 1% high and 3% (34 cases); dielectric constant κ 3% low and 37% (76 cases); Tauc gap 13% low and 23% (31 cases, and 1 with no value). Over amorphous materials of all sorts, they were 1% high and 2% for 50 bond lengths, and 1% high and 13% for 53 coordination numbers. No formation energy or thermal conductivity was compared.", "properties": {"density": {"bar": "met", "least_change_taken_as_resolved": "12%"}, "Young's modulus": {"bar": "missed, with an error in a change of 21% (23% among films), against a bar of 11% and 64% for predicting no change", "least_change_taken_as_resolved": "26%"}, "refractive index": {"bar": "missed, with an error in a change of 4.1% among films, against a bar of 3.5% and 19% for predicting no change", "least_change_taken_as_resolved": "7%"}, "dielectric constant κ": {"bar": "missed, with an error in a change of 37% (45% among films), against a bar of 15% and 90% for predicting no change", "least_change_taken_as_resolved": "45%"}, "Tauc gap": {"bar": "missed, with an error in a change of 23%, against a bar of 9% and 39% for predicting no change", "least_change_taken_as_resolved": "26%"}, "mean bond length": {"bar": "missed, with an error in a change of 2.7% among films, against a bar of 2% and 22% for predicting no change", "least_change_taken_as_resolved": "4%"}, "mean coordination number": {"bar": "missed, with an error in a change of 13% (15% among films), against a bar of 10% and 69% for predicting no change", "least_change_taken_as_resolved": "17%"}}}, "atoms_in_the_cell": {"Al": 24, "O": 60, "Si": 7, "Zr": 5}, "density_g_per_cm3": 3.399, "youngs_modulus_gpa": 144.355, "mean_coordination": 4.833, "mean_bond_length_angstrom": 1.846, "formation_energy_ev_per_atom": -3.222, "static_dielectric_constant": 8.638, "refractive_index": 1.719, "tauc_gap_ev": 5.73, "bulk_modulus_gpa": 106.766, "shear_modulus_gpa": 56.625, "electronic_dielectric_constant": 2.905, "hse06_gap_between_levels_at_gamma_ev": 5.755, "failures": [], "structure_from_the_learned_potential": {"cubic_cell_side_angstrom": 10.35, "positions_angstrom": {"Al": [[5.431, 10.098, 8.097], [6.691, 5.084, 7.056], [5.263, 2.894, 8.597], [2.33, 5.115, 0.372], [4.56, 0.969, 0.369], [9.079, 6.867, 5.653], [5.057, 9.775, 3.066], [4.19, 9.774, 5.638], [0.276, 8.233, 3.837], [3.649, 8.537, 0.425], [5.968, 7.754, 5.672], [2.256, 10.142, 9.204], [0.094, 4.926, 2.885], [1.622, 2.223, 1.207], [8.67, 9.653, 6.321], [1.032, 9.284, 6.61], [2.195, 0.429, 4.063], [8.152, 10.287, 3.318], [1.56, 5.84, 5.468], [0.624, 1.772, 6.758], [5.114, 6.351, 1.899], [5.195, 2.373, 5.784], [2.321, 3.026, 4.262], [4.317, 5.158, 5.176]], "O": [[10.184, 0.2, 6.836], [4.413, 9.864, 1.396], [2.863, 1.404, 10.265], [8.778, 9.886, 10.216], [9.061, 5.259, 1.76], [5.005, 8.595, 4.435], [3.983, 0.436, 4.096], [2.113, 6.424, 9.668], [9.791, 5.47, 9.302], [5.672, 3.601, 7.038], [6.429, 7.354, 2.543], [6.246, 6.317, 8.229], [3.933, 4.873, 1.02], [7.731, 8.133, 5.66], [0.27, 3.266, 2.064], [5.929, 3.914, 9.881], [2.395, 9.611, 5.601], [1.464, 8.785, 8.189], [1.146, 9.638, 3.137], [9.383, 2.69, 6.22], [0.969, 3.254, 7.817], [9.081, 8.824, 2.965], [10.165, 8.461, 5.545], [1.576, 1.754, 5.237], [7.507, 6.683, 0.101], [8.25, 5.415, 6.244], [3.58, 3.249, 8.484], [3.457, 7.516, 1.949], [1.76, 7.137, 4.127], [9.075, 8.275, 8.134], [5.544, 1.236, 9.212], [1.867, 1.142, 8.089], [3.989, 5.745, 3.487], [1.72, 3.531, 10.274], [6.591, 0.08, 2.835], [8.485, 0.543, 4.948], [9.657, 6.512, 3.864], [3.058, 5.699, 6.177], [0.523, 1.131, 0.418], [6.239, 4.864, 1.784], [3.963, 9.57, 9.228], [10.006, 7.723, 0.834], [5.792, 5.966, 5.662], [9.26, 0.924, 2.383], [1.602, 5.635, 2.014], [1.84, 9.084, 0.278], [0.229, 6.14, 6.547], [1.228, 4.468, 4.329], [4.802, 0.869, 6.639], [2.289, 1.946, 2.835], [7.894, 4.055, 8.348], [3.984, 3.382, 4.889], [6.765, 2.424, 5.099], [7.553, 10.286, 7.626], [4.965, 7.218, 0.154], [4.92, 2.359, 1.399], [8.765, 3.025, 3.686], [8.242, 2.87, 0.915], [5.136, 8.78, 6.876], [6.563, 8.804, 9.235]], "Si": [[2.673, 6.529, 2.922], [9.161, 2.523, 2.169], [6.255, 7.213, 9.523], [8.11, 9.361, 8.882], [8.323, 2.228, 5.055], [5.225, 3.855, 1.014], [2.204, 2.599, 8.903]], "Zr": [[9.661, 4.493, 7.528], [0.436, 7.367, 9.367], [8.294, 7.093, 2.046], [7.978, 4.6, 10.329], [0.008, 9.816, 1.213]]}}, "structure_relaxed_by_dft": {"cubic_cell_side_angstrom": 10.336, "positions_angstrom": {"Al": [[5.432, 10.085, 8.083], [6.682, 5.079, 7.04], [5.264, 2.901, 8.584], [2.331, 5.106, 0.377], [4.56, 0.956, 0.362], [9.06, 6.86, 5.635], [5.057, 9.768, 3.059], [4.188, 9.76, 5.628], [0.278, 8.228, 3.836], [3.646, 8.519, 0.425], [5.958, 7.744, 5.664], [2.256, 10.127, 9.192], [0.092, 4.916, 2.877], [1.616, 2.213, 1.203], [8.661, 9.637, 6.315], [1.032, 9.272, 6.605], [2.193, 0.431, 4.053], [8.15, 10.266, 3.313], [1.557, 5.838, 5.47], [0.624, 1.765, 6.757], [5.101, 6.343, 1.901], [5.179, 2.369, 5.768], [2.309, 3.024, 4.259], [4.313, 5.148, 5.178]], "O": [[10.165, 0.198, 6.853], [4.413, 9.844, 1.395], [2.863, 1.407, 10.248], [8.752, 9.88, 10.215], [9.049, 5.248, 1.755], [5.0, 8.586, 4.424], [3.981, 0.445, 4.089], [2.113, 6.419, 9.665], [9.778, 5.451, 9.286], [5.651, 3.605, 7.018], [6.413, 7.365, 2.523], [6.227, 6.318, 8.201], [3.932, 4.86, 1.03], [7.717, 8.127, 5.655], [0.27, 3.259, 2.057], [5.926, 3.915, 9.874], [2.393, 9.599, 5.594], [1.453, 8.773, 8.187], [1.151, 9.625, 3.131], [9.374, 2.683, 6.214], [0.961, 3.24, 7.821], [9.076, 8.806, 2.963], [10.144, 8.462, 5.54], [1.565, 1.751, 5.229], [7.493, 6.666, 0.097], [8.237, 5.408, 6.221], [3.582, 3.257, 8.483], [3.449, 7.503, 1.945], [1.756, 7.133, 4.131], [9.052, 8.261, 8.127], [5.541, 1.241, 9.195], [1.883, 1.136, 8.067], [3.985, 5.742, 3.493], [1.72, 3.525, 10.268], [6.589, 0.092, 2.83], [8.482, 0.539, 4.94], [9.647, 6.505, 3.856], [3.054, 5.686, 6.181], [0.518, 1.13, 0.386], [6.234, 4.855, 1.804], [3.966, 9.564, 9.22], [9.991, 7.714, 0.823], [5.787, 5.962, 5.642], [9.264, 0.917, 2.385], [1.6, 5.625, 2.014], [1.852, 9.08, 0.29], [0.224, 6.145, 6.545], [1.222, 4.468, 4.327], [4.791, 0.869, 6.627], [2.281, 1.946, 2.831], [7.867, 4.058, 8.31], [3.968, 3.379, 4.884], [6.753, 2.419, 5.097], [7.533, 10.274, 7.614], [4.949, 7.198, 0.15], [4.927, 2.339, 1.397], [8.752, 3.022, 3.679], [8.231, 2.853, 0.901], [5.131, 8.77, 6.866], [6.546, 8.795, 9.23]], "Si": [[2.666, 6.521, 2.925], [9.149, 2.515, 2.163], [6.242, 7.199, 9.508], [8.092, 9.354, 8.876], [8.312, 2.223, 5.049], [5.228, 3.843, 1.028], [2.208, 2.591, 8.899]], "Zr": [[9.641, 4.482, 7.503], [0.428, 7.339, 9.34], [8.28, 7.079, 2.048], [7.972, 4.585, 10.304], [0.017, 9.799, 1.204]]}}, "run_times": ["melt and quench on the learned potential PET-MAD-S 1.6 (with VASP's single points, to correct its pressure), 6 runs (96 to 99 atoms): 5,850 to 7,391 s each on 4 vCPUs (AMD EPYC).", "r²SCAN+rVV10 relaxation in VASP, 6 runs (96 to 99 atoms): 222 to 340 s each on 16 vCPUs (AMD EPYC, Intel Xeon).", "r²SCAN response to a field in VASP, 4 runs (96 to 99 atoms): 483 to 1,253 s each on 16 vCPUs (AMD EPYC, Intel Xeon).", "r²SCAN+rVV10 force constants in VASP, 4 runs (96 to 99 atoms): 484 to 633 s each on 16 vCPUs (AMD EPYC, Intel Xeon).", "r²SCAN+rVV10 elastic constants in VASP, 6 runs (96 to 99 atoms): 446 to 1,005 s each on 16 vCPUs (AMD EPYC, Intel Xeon).", "HSE06 levels in VASP, 4 runs (96 to 99 atoms): 153 to 202 s each on 16 vCPUs (AMD EPYC).", "r²SCAN optical spectrum in VASP, 4 runs (96 to 99 atoms): 430 to 691 s each on 16 vCPUs (AMD EPYC, Intel Xeon)."]}